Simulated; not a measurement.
{"formula": "BaNiP2O7", "space_group": "P-1", "property": "phonon spectrum", "method": {"name": "harmonic phonons by finite displacements in r²SCAN+U", "program": "The DFT code for the forces and phonopy 4.13 for the interpolation, with our own scripts for the force constants and sums", "known_error": "In our tests of r²SCAN on magnetic insulators, mostly with a U, the highest optical frequency at Γ, without any longitudinal shift, was typically 1% from the measured one and at worst 35% (17 crystals), and the entropy, which lacks the spins' part, up to 22% too low (4)."}, "notes": ["The force constants are from frozen waves at 8 distinct wavevectors, on a superlattice that is at least 10 Å across.", "The LO–TO splitting is from Born charges and ε∞ found by perturbation theory with PBEsol+U, on the crystal as relaxed in PBEsol+U, with a U of 6.2 eV on Ni, so the longitudinal modes and the highest frequency are less sure than the rest.", "The optical frequencies at Γ are without the shift of the longitudinal modes.", "The sums over the modes are given whether or not the crystal survives to each temperature, and leave out anharmonicity, thermal expansion and the spins' part.", "An instability between the calculated wavevectors could be missed, as could a weak one to a uniform strain.", "The Debye temperature is that of a Debye spectrum with the same mean frequency, and can lie far from the usual one, which rests on the sound waves.", "The dispersion's lines are in the reciprocal axes of the conventional cell, and run from Γ up to the wave that doubles the primitive cell. A point with * is interpolated, which is least sure for the lowest branches, and can make a real mode imaginary. At ζ = 0 the longitudinal modes have their shift for that direction.", "Wavevectors q are in the reciprocal axes of the conventional cell.", "The remaining notes are on the crystal's structure and ground state.", "In our tests on oxides of divalent Mn or Ni, the gap in r²SCAN with a U was mostly too narrow, by up to 1.8 eV.", "r²SCAN+U can choose the wrong magnetic order, or give one to a crystal that really has none."], "values": {"has_imaginary_modes": false, "highest_frequency_cm-1": 1253, "optical_frequencies_at_gamma_cm-1": [68, 75, 76, 97, 104, 114, 121, 134, 140, 143, 148, 152, 164, 168, 180, 186, 203, 210, 211, 218, 221, 251, 256, 285, 286, 301, 306, 337, 352, 352, 358, 379, 383, 466, 466, 489, 491, 497, 500, 530, 536, 563, 569, 578, 586, 618, 620, 752, 772, 903, 904, 958, 971, 998, 1021, 1048, 1051, 1067, 1069, 1136, 1138, 1204, 1217], "highest_longitudinal_frequency_at_gamma_cm-1": 1253, "frequencies_at_zone_boundary_cm-1": {"q = (0, 1/2, 0)": [41, 44, 60, 62, 68, 95, 99, 101, 106, 117, 127, 134, 136, 152, 162, 165, 168, 181, 181, 206, 212, 221, 223, 245, 252, 263, 285, 286, 300, 305, 346, 348, 352, 354, 378, 378, 466, 466, 491, 494, 496, 503, 534, 534, 567, 568, 580, 584, 617, 621, 766, 768, 900, 908, 970, 975, 1015, 1016, 1046, 1052, 1069, 1069, 1139, 1148, 1215, 1247], "q = (0, 0, 1/2)": [45, 55, 66, 69, 89, 91, 103, 104, 112, 115, 134, 140, 144, 145, 151, 170, 170, 180, 188, 208, 212, 216, 218, 226, 245, 255, 285, 286, 301, 302, 341, 342, 354, 357, 379, 382, 468, 470, 488, 491, 501, 502, 530, 538, 569, 572, 587, 615, 620, 621, 754, 770, 906, 926, 972, 985, 999, 1021, 1047, 1053, 1068, 1068, 1146, 1150, 1216, 1226], "q = (0, 1/2, 1/2)": [55, 61, 64, 84, 89, 91, 97, 102, 112, 120, 122, 136, 142, 143, 159, 162, 170, 171, 184, 210, 213, 222, 229, 245, 250, 256, 284, 290, 298, 304, 334, 336, 351, 357, 376, 378, 468, 469, 491, 492, 495, 507, 534, 536, 568, 580, 580, 607, 616, 619, 753, 768, 914, 914, 970, 977, 1010, 1013, 1047, 1052, 1067, 1070, 1140, 1186, 1195, 1227], "q = (1/2, 1/2, 0)": [60, 75, 78, 87, 93, 97, 108, 111, 119, 123, 130, 148, 152, 158, 175, 187, 191, 195, 204, 212, 218, 218, 232, 245, 267, 269, 270, 286, 296, 298, 335, 337, 353, 364, 400, 402, 466, 474, 482, 493, 495, 507, 532, 539, 556, 566, 585, 586, 612, 613, 758, 764, 892, 897, 959, 970, 994, 1016, 1062, 1063, 1107, 1125, 1136, 1160, 1199, 1218], "q = (1/2, 0, 0)": [63, 71, 72, 83, 88, 98, 102, 105, 125, 128, 131, 145, 150, 164, 175, 190, 193, 196, 204, 210, 220, 223, 230, 233, 263, 267, 274, 282, 295, 300, 336, 339, 357, 361, 401, 402, 469, 476, 479, 495, 500, 501, 535, 538, 558, 561, 583, 596, 611, 614, 758, 761, 894, 896, 964, 970, 1003, 1008, 1054, 1068, 1113, 1127, 1131, 1154, 1201, 1220], "q = (1/2, 0, 1/2)": [66, 67, 83, 85, 87, 97, 102, 117, 124, 136, 137, 143, 143, 168, 175, 180, 190, 193, 205, 212, 216, 216, 231, 233, 260, 266, 283, 285, 300, 301, 330, 340, 356, 359, 401, 405, 467, 468, 482, 487, 496, 499, 541, 548, 557, 578, 583, 591, 611, 611, 756, 760, 896, 901, 964, 974, 1002, 1007, 1055, 1073, 1111, 1132, 1142, 1146, 1198, 1209], "q = (1/2, 1/2, 1/2)": [73, 75, 76, 89, 91, 104, 110, 111, 121, 124, 132, 147, 149, 167, 176, 181, 189, 192, 202, 211, 212, 216, 232, 243, 265, 270, 275, 287, 300, 307, 330, 332, 356, 358, 399, 407, 465, 467, 484, 488, 492, 503, 543, 543, 563, 576, 580, 584, 611, 611, 758, 760, 893, 900, 961, 974, 994, 1014, 1062, 1068, 1117, 1132, 1140, 1141, 1203, 1206]}, "dispersion_cm-1": {"(ζ, 0, 0)": {"ζ = 0": [0, 0, 0, 68, 75, 77, 104, 110, 114, 121, 136, 140, 145, 148, 153, 164, 169, 180, 186, 203, 210, 217, 218, 224, 251, 259, 286, 287, 306, 335, 337, 352, 357, 361, 381, 383, 466, 467, 489, 491, 497, 500, 530, 537, 568, 569, 586, 591, 619, 620, 752, 772, 904, 905, 962, 971, 1003, 1021, 1048, 1052, 1069, 1129, 1136, 1147, 1217, 1224], "ζ = 1/4*": [41, 47, 70, 77, 81, 98, 102, 109, 124, 127, 134, 139, 150, 158, 160, 172, 183, 189, 194, 200, 210, 218, 231, 234, 250, 257, 278, 284, 301, 320, 336, 346, 359, 363, 390, 394, 468, 473, 483, 494, 497, 500, 533, 536, 563, 565, 584, 594, 615, 617, 754, 768, 899, 900, 964, 970, 1001, 1018, 1049, 1059, 1093, 1128, 1133, 1152, 1209, 1222], "ζ = 1/2": [63, 71, 72, 83, 88, 98, 102, 105, 125, 128, 131, 145, 150, 164, 175, 190, 193, 196, 204, 210, 220, 223, 230, 233, 263, 267, 274, 282, 295, 300, 336, 339, 357, 361, 401, 402, 469, 476, 479, 495, 500, 501, 535, 538, 558, 561, 583, 596, 611, 614, 758, 761, 894, 896, 964, 970, 1003, 1008, 1054, 1068, 1113, 1127, 1131, 1154, 1201, 1220]}, "(0, ζ, 0)": {"ζ = 0": [0, 0, 0, 68, 75, 84, 100, 104, 114, 121, 134, 140, 147, 148, 152, 164, 175, 180, 186, 205, 210, 218, 219, 239, 251, 260, 286, 288, 302, 306, 337, 352, 352, 359, 380, 383, 466, 467, 491, 497, 497, 500, 530, 538, 566, 569, 578, 586, 619, 620, 763, 772, 905, 905, 971, 971, 1009, 1021, 1048, 1053, 1067, 1069, 1136, 1148, 1217, 1243], "ζ = 1/4*": [28, 30, 40, 65, 75, 82, 98, 107, 111, 118, 130, 137, 140, 150, 156, 167, 171, 180, 186, 205, 213, 217, 222, 242, 251, 262, 285, 287, 301, 305, 340, 352, 352, 356, 378, 381, 466, 466, 491, 495, 496, 502, 531, 537, 566, 569, 579, 585, 618, 621, 764, 770, 901, 907, 970, 974, 1011, 1019, 1047, 1052, 1068, 1069, 1137, 1148, 1216, 1245], "ζ = 1/2": [41, 44, 60, 62, 68, 95, 99, 101, 106, 117, 127, 134, 136, 152, 162, 165, 168, 181, 181, 206, 212, 221, 223, 245, 252, 263, 285, 286, 300, 305, 346, 348, 352, 354, 378, 378, 466, 466, 491, 494, 496, 503, 534, 534, 567, 568, 580, 584, 617, 621, 766, 768, 900, 908, 970, 975, 1015, 1016, 1046, 1052, 1069, 1069, 1139, 1148, 1215, 1247]}, "(0, 0, ζ)": {"ζ = 0": [0, 0, 0, 68, 75, 76, 98, 104, 114, 121, 138, 140, 144, 148, 164, 167, 180, 182, 186, 203, 210, 213, 218, 224, 251, 261, 286, 286, 302, 306, 337, 352, 352, 358, 379, 383, 467, 467, 489, 491, 497, 501, 530, 539, 569, 573, 586, 615, 619, 620, 753, 772, 905, 926, 971, 983, 998, 1021, 1048, 1052, 1067, 1069, 1136, 1154, 1217, 1227], "ζ = 1/4*": [28, 32, 60, 67, 82, 83, 93, 105, 112, 117, 138, 140, 143, 148, 165, 167, 172, 181, 186, 205, 212, 214, 218, 225, 248, 259, 285, 286, 301, 305, 338, 347, 354, 357, 379, 383, 467, 468, 488, 491, 499, 502, 530, 539, 568, 573, 586, 616, 619, 620, 753, 771, 905, 926, 971, 984, 999, 1021, 1048, 1053, 1067, 1069, 1140, 1153, 1216, 1227], "ζ = 1/2": [45, 55, 66, 69, 89, 91, 103, 104, 112, 115, 134, 140, 144, 145, 151, 170, 170, 180, 188, 208, 212, 216, 218, 226, 245, 255, 285, 286, 301, 302, 341, 342, 354, 357, 379, 382, 468, 470, 488, 491, 501, 502, 530, 538, 569, 572, 587, 615, 620, 621, 754, 770, 906, 926, 972, 985, 999, 1021, 1047, 1053, 1068, 1068, 1146, 1150, 1216, 1226]}}, "density_of_states": {"bin_width_cm-1": 100, "percent_of_modes": [9, 19, 15, 11, 8, 10, 3, 3, 1, 6, 7, 5, 3]}, "mean_frequency_cm-1": 472, "mean_frequency_by_element_cm-1": {"Ba": 99, "Ni": 216, "P": 639, "O": 515}, "debye_temperature_of_the_mean_frequency_K": 906, "widest_gap_cm-1": 131, "branch_groups": [{"branches": 34, "range_cm-1": [0, 365], "kinetic_energy_percent": {"O": 55, "Ba": 18, "Ni": 17, "P": 11}}, {"branches": 2, "range_cm-1": [376, 407], "kinetic_energy_percent": {"O": 79, "P": 13}}, {"branches": 6, "range_cm-1": [465, 507], "kinetic_energy_percent": {"O": 85, "P": 14}}, {"branches": 2, "range_cm-1": [529, 548], "kinetic_energy_percent": {"O": 71, "P": 27}}, {"branches": 6, "range_cm-1": [555, 621], "kinetic_energy_percent": {"O": 76, "P": 22}}, {"branches": 2, "range_cm-1": [752, 772], "kinetic_energy_percent": {"O": 56, "P": 44}}, {"branches": 2, "range_cm-1": [892, 937], "kinetic_energy_percent": {"O": 77, "P": 23}}, {"branches": 2, "range_cm-1": [958, 987], "kinetic_energy_percent": {"O": 89, "P": 11}}, {"branches": 2, "range_cm-1": [994, 1028], "kinetic_energy_percent": {"O": 78, "P": 21}}, {"branches": 6, "range_cm-1": [1045, 1186], "kinetic_energy_percent": {"O": 61, "P": 39}}, {"branches": 2, "range_cm-1": [1194, 1253], "kinetic_energy_percent": {"O": 57, "P": 43}}], "zero_point_energy_meV_per_atom": 87.9, "vibrational_free_energy_meV_per_atom": {"50 K": 88, "100 K": 86, "200 K": 77, "298 K": 61, "600 K": -18, "1000 K": -176}, "vibrational_entropy_J_per_K_mol_atoms": {"50 K": 1.5, "100 K": 5.1, "200 K": 12.2, "298 K": 18.2, "600 K": 31.7, "1000 K": 43.3}, "isochoric_heat_capacity_J_per_K_mol_atoms": {"50 K": 3.2, "100 K": 7.5, "200 K": 13.2, "298 K": 16.6, "600 K": 21.7, "1000 K": 23.6}, "isochoric_specific_heat_at_298_K_J_per_g_K": 0.495, "mean_on_site_force_constant_N_per_m": {"Ba": 95, "Ni": 200, "P": 1016, "O": 354}, "rms_displacement_along_one_axis_at_298_K_Å": {"Ba": 0.091, "Ni": 0.085, "P": 0.078, "O": 0.1}, "rms_displacement_along_one_axis_at_0_K_Å": {"Ba": 0.038, "Ni": 0.042, "P": 0.041, "O": 0.059}, "rms_displacement_by_axis_at_298_K_Å": {"Ba": {"a": 0.095, "b": 0.093, "c": 0.086}, "Ni": {"a": 0.072, "b": 0.101, "c": 0.08}, "P": {"a": 0.072, "b": 0.088, "c": 0.073}, "O": {"a": 0.096, "b": 0.111, "c": 0.093}}}, "structure": {"cell": {"a": 5.296, "b": 7.297, "c": 7.599, "alpha": 101.94, "beta": 91.8, "gamma": 95.33}, "sites": [["Ba", "2i", 0.1927, 0.2777, 0.4332], ["Ni", "2i", 0.1786, 0.1244, 0.9021], ["P", "2i", 0.2953, 0.6941, 0.9], ["P", "2i", 0.3128, 0.7706, 0.2843], ["O", "2i", 0.0902, 0.8923, 0.2979], ["O", "2i", 0.1077, 0.8483, 0.9108], ["O", "2i", 0.2093, 0.5266, 0.7554], ["O", "2i", 0.2748, 0.6286, 0.0898], ["O", "2i", 0.3028, 0.652, 0.4251], ["O", "2i", 0.4321, 0.2217, 0.1076], ["O", "2i", 0.4307, 0.114, 0.7088]], "relaxed_in": "r²SCAN+U (U = 2.4 eV on Ni)", "starting_structure": "a calculated one from the Materials Project"}, "ground_state": {"method": "r²SCAN+U", "program": "dft", "energy_above_hull_meV_per_atom": 0, "magnetic_order": "antiferromagnetic"}, "notes_on_the_results": {"notes": ["The zone's boundary is listed only where a wave doubles the cell. The softest mode there has 39% of its kinetic energy on O, 29% on Ni, 19% on P and 13% on Ba. O moves furthest.", "The forces are those of its calculated antiferromagnetic order at 0 K."]}, "run_times": {"this_property": ["r²SCAN+U single point, 298 runs (spin-polarised): from 22 s (44 atoms, 24 k-points) to 2.0 min (88 atoms, 12 k-points) on 16 vCPUs, summing to 4.2 h.", "PBEsol+U single point, 2 runs (44 atoms, spin-polarised): 16 s (18 k-points) and 39 s (80 k-points) on 16 vCPUs (AMD EPYC).", "PBEsol+U relaxation (44 atoms, 18 k-points, spin-polarised, 7 steps): 40 s on 16 vCPUs (AMD EPYC).", "PBEsol+U single point with band energies, 2 runs (44 atoms, 80 k-points, spin-polarised): 58 s (bands at 23 k-points) and 77 s (bands at 76 k-points) on 16 vCPUs (AMD EPYC).", "PBEsol+U DFPT permittivity and Born charges with their ground state (44 atoms, 18 k-points, further k-points of its own for the field's response, spin-polarised): 2.0 min on 16 vCPUs (AMD EPYC).", "phonopy, phonon spectrum and thermal properties from given force constants (22 atoms): 11 s on 4 vCPUs (AMD EPYC).", "phonopy, phonon density of states from given force constants (22 atoms): 5 s on 4 vCPUs (AMD EPYC).", "phonopy, phonon dispersion from given force constants (22 atoms): 2 s on 4 vCPUs (AMD EPYC).", "Together these used 68 vCPU-hours."]}}